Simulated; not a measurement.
{"material": "amorphous Pd₄₀Cu₃₀P₂₀Ni₁₀", "nominal_atomic_percent": {"Cu": 30.0, "Ni": 10.0, "P": 20.0, "Pd": 40.0}, "how_its_cells_were_made": "The learned potential PET-MAD-S 1.6 cooled 6 melts of about 100 atoms (starting temperature 1500 to 1600 K) at 16 to 18 K/ps, with its pressure corrected to DFT's, to 45% of their starting temperature, and then to 300 K in a few ps. VASP, in r²SCAN at one k-point, without spin, then relaxed each glass's atoms and volume at 0 K. So fast a quench leaves more disorder than a real glass has, and the composition may really crystallise or unmix.", "cell": "Number 6 of 6. One cell's values scatter about the glass's.", "atoms_in_the_cell": {"Cu": 30, "Ni": 10, "P": 20, "Pd": 40}, "structure": {"method": "A learned potential's quench, relaxed in r²SCAN by VASP.", "cubic_cell_side_angstrom": 11.05, "positions_angstrom": {"Cu": [[10.86, 4.71, 5.0], [4.62, 1.97, 10.09], [0.9, 3.13, 6.71], [4.3, 5.38, 7.65], [6.51, 2.29, 4.1], [3.72, 10.59, 9.47], [2.09, 0.91, 7.33], [3.42, 3.09, 6.14], [2.36, 1.09, 10.91], [7.98, 1.28, 7.45], [7.02, 4.58, 3.01], [6.93, 8.99, 9.89], [8.73, 1.04, 5.13], [9.13, 9.13, 2.64], [5.03, 6.37, 3.8], [5.71, 7.07, 6.14], [8.8, 3.41, 4.35], [9.31, 8.77, 10.82], [2.18, 2.73, 2.45], [1.45, 9.87, 6.0], [4.09, 1.41, 1.54], [10.89, 2.8, 3.11], [7.03, 9.18, 1.35], [9.87, 7.15, 4.18], [1.75, 5.46, 7.51], [0.74, 2.82, 0.15], [2.54, 8.04, 7.31], [1.03, 1.04, 4.83], [5.4, 3.19, 7.86], [0.67, 9.54, 8.36]], "Ni": [[8.58, 6.56, 9.71], [7.74, 4.78, 0.41], [10.18, 0.29, 3.1], [6.61, 6.98, 0.3], [6.01, 8.74, 4.14], [5.64, 1.38, 6.18], [7.72, 7.76, 7.57], [9.57, 2.08, 9.33], [0.15, 4.0, 8.88], [10.27, 5.16, 10.9]], "P": [[8.65, 1.78, 2.79], [10.43, 10.58, 5.11], [5.27, 7.98, 2.17], [5.71, 4.19, 1.05], [8.8, 6.66, 0.9], [9.03, 4.26, 9.32], [1.68, 3.18, 4.6], [1.49, 4.94, 10.34], [5.36, 10.8, 4.67], [2.59, 8.6, 9.44], [6.41, 6.81, 9.14], [9.77, 7.98, 8.5], [7.72, 7.89, 5.26], [3.46, 6.36, 5.86], [7.86, 0.63, 9.91], [4.21, 1.29, 7.91], [7.19, 3.02, 6.18], [0.7, 1.86, 8.95], [0.93, 6.69, 3.25], [10.95, 10.07, 1.4]], "Pd": [[8.18, 5.64, 5.34], [3.49, 8.4, 4.84], [8.72, 0.08, 0.88], [3.17, 6.39, 9.78], [4.49, 8.62, 0.06], [5.37, 4.84, 9.93], [4.9, 8.3, 8.32], [10.15, 5.97, 7.4], [0.56, 7.15, 9.6], [1.1, 4.97, 1.66], [5.87, 0.02, 0.16], [9.41, 2.86, 0.9], [9.38, 3.37, 6.9], [9.57, 5.16, 2.58], [3.26, 3.68, 0.38], [0.55, 9.11, 3.65], [1.75, 0.25, 2.38], [7.25, 5.02, 7.84], [2.66, 5.23, 3.97], [9.92, 8.69, 6.26], [10.96, 0.12, 10.33], [4.33, 6.01, 1.31], [4.59, 3.61, 2.97], [10.97, 7.59, 1.34], [1.05, 7.0, 5.54], [2.68, 7.84, 2.33], [7.15, 10.04, 6.12], [3.62, 1.28, 4.28], [2.76, 3.27, 8.72], [7.19, 10.96, 3.22], [10.61, 0.71, 7.14], [4.4, 10.16, 2.59], [6.67, 2.2, 1.52], [8.87, 10.12, 8.55], [7.54, 7.1, 2.89], [1.91, 9.58, 0.29], [5.55, 4.48, 5.47], [6.1, 11.05, 8.5], [3.98, 10.38, 6.56], [7.16, 2.78, 9.84]]}}, "density": {"method": "The volume that VASP's r²SCAN gave after the learned potential's quench.", "known_error": "Against 31 measured amorphous metals it was 3% high on average, and its root-mean-square error in a change was 9%.", "g_per_cm3": 9.07}, "resistivity": {"method": "Calculated by the Kubo–Greenwood formula, in r²SCAN without spin, by our plane-wave PAW DFT code, at 500 eV on a shifted 3×3×3 mesh. The formula's delta function is broadened to a half-width of 0.1 eV at 1/e of its height. The conductivity is averaged over the axes. The structure is VASP's relaxed one, with no thermal motion, so the temperature enters only by the Fermi function. Spin–orbit coupling, localisation beyond the cell, and a real sample's impurities, voids and surfaces are left out.", "known_error": "It narrowly missed our bar on 93 measured amorphous metals with under 40% of Mn, Fe and Co. It was about 10% low on average, and the root-mean-square error of the logarithm was 26% (32% among films), against 53% for one constant. By a split made afterwards, the 71 that are based on transition metals give 21% against 28%, with 83% of clearly different pairs in the right order, where our bar is 85%. All ten that measure over 300 µΩ cm came out at 0.4 to 0.7 of that. Only one of the 93 held nitrogen, and none was a boride or phosphide of an early transition metal.", "cautions": ["Some of these results are doubtful; see the notes after them."], "at_300_k_microohm_cm": 179.0, "at_other_broadenings_microohm_cm": {"0.05 eV": 193.0, "0.2 eV": 168.0, "0.4 eV": 163.0}, "notes_on_the_results": {"cautions": ["In this cell, the program found no broadening at which the conductivity is level at 300 K.", "Among the checked alloys that were calculated at 100 to 200 µΩ cm, one constant did as well as this method (22%), so a small difference from another such alloy may not be real."]}}, "density_of_states": {"method": "Our sums over the same levels, in r²SCAN without spin, by our plane-wave PAW DFT code, each broadened by exp(−x²/s²) with s = 0.15 eV, and counting both spins.", "known_error": "It wasn't checked against measurements. A measured Sommerfeld coefficient is larger than the bare one, by the electrons' coupling to vibrations and spins.", "at_the_fermi_level_per_ev_and_atom": 0.35}, "run_times": ["r²SCAN ground state and Kubo–Greenwood sums in our DFT code (100 atoms): 192 s on 16 vCPUs (AMD EPYC)."]}